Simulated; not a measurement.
{"formula": "Mg2Ir2Zn3", "space_group": "C2/m", "property": "Mössbauer parameters", "of": {"nucleus": "193Ir"}, "method": {"name": "r²SCAN", "program": "dft", "known_error": "These runs use's own PAW data, which differ from the ground state's."}, "notes": ["Spin–orbit coupling is left out, which can move the gradients at and beside Ir. In our tests it moved some heavy elements' by next to nothing, and Bi's in Bi₂Se₃ by over half.", "Where the asymmetry is near 1, the signs and Vzz's axis say little."], "values": {"sites": {"Ir": {"isomer_shift_mm_per_s": -0.52, "quadrupole_splitting_mm_per_s": -0.81, "Vzz_1e21_V_per_m2": -4.66, "asymmetry": 0.88, "Vzz_axis": "along a"}}}, "structure": {"cell": {"a": 9.598, "b": 3.165, "c": 6.798, "beta": 96.54}, "sites": [["Mg", "4i", 0.1279, 0, 0.4258], ["Ir", "4i", 0.4119, 0, 0.2591], ["Zn", "2a", 0, 0, 0], ["Zn", "4i", 0.2928, 0, 0.8691]], "relaxed_in": "r²SCAN", "starting_structure": "a calculated one from the Alexandria database"}, "ground_state": {"method": "r²SCAN", "program": "dft", "energy_above_hull_meV_per_atom": 53, "magnetic_order": "none"}, "notes_on_the_results": {"notes": ["The parameters are for atoms at rest. Velocities are for the γ ray of 73 keV. The splitting has the sign of eQVzz, for the ground level's tabulated quadrupole moment Q of +751 mb (Stone, IAEA, INDC(NDS)-0833, 2021).", "By Löwdin's projections in the DFT code, Ir's d orbitals hold 8.64 electrons, and dxy + dx²−y² − (dxz + dyz)/2 − dz² is −0.09, with z along the axis of Vzz. These counts move charge from anions to cations, so they compare only between sites with like neighbours, and to about 0.03 electron. A positive imbalance makes Vzz more positive, but uneven p orbitals, which aren't counted, often outweigh it.", "The isomer shift is against Ir metal, from the density at the nucleus by a straight line that is fitted to the measured shifts of 7 sites. So few sites make the known error itself unsure, and five of them are complex ions, which we calculated in salts of our own choice."]}, "run_times": {"this_property": ["r²SCAN single point with electric field gradients (7 atoms, 4,056 k-points): 62 s on 16 vCPUs (Intel Xeon).", "r²SCAN single point with electric field gradients on a coarser k-mesh as a check (7 atoms, 1,920 k-points): 51 s on 4 vCPUs (Intel Xeon).", "r²SCAN single point (7 atoms, 960 k-points): 10 s on 16 vCPUs (AMD EPYC).", "Together these used 23 vCPU-minutes."]}}